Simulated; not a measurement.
{"formula": "HfTi2Pd4As4", "space_group": "Pm", "property": "band gap", "method": {"name": "HSE06, without phonons or spin–orbit coupling, but for the values that name the coupling", "program": "dft", "known_error": "In our tests HSE06 closed several narrow gaps, of up to 0.3 eV, and an optical one of 0.75 eV. A zero can also be false where the real crystal has a lower symmetry."}, "values": {"band_gap_eV": 0.0, "band_gap_with_spin_orbit_eV": 0.0}, "structure": {"cell": {"a": 6.491, "b": 3.841, "c": 7.583, "beta": 90.75}, "sites": [["Hf", "1a", 0, 0, 0], ["Ti", "1a", 0.4943, 0, 0.1326], ["Ti", "1b", 0.5772, 0.5, 0.506], ["Pd", "1a", 0.4081, 0, 0.7551], ["Pd", "1a", 0.8972, 0, 0.3785], ["Pd", "1b", 0.1885, 0.5, 0.2594], ["Pd", "1b", 0.6798, 0.5, 0.8796], ["As", "1a", 0.3098, 0, 0.4403], ["As", "1a", 0.812, 0, 0.6899], ["As", "1b", 0.2784, 0.5, 0.9382], ["As", "1b", 0.7697, 0.5, 0.1984]], "relaxed_in": "r²SCAN", "starting_structure": "a calculated one from the Open Quantum Materials Database"}, "ground_state": {"method": "r²SCAN", "program": "dft", "energy_above_hull_meV_per_atom": 35, "band_gap_eV": 0.0, "band_gap_with_spin_orbit_eV": 0.0, "magnetic_order": "none"}, "notes_on_the_results": {"notes": ["The valence and conduction bands overlap, by at least 0.40 eV.", "When HSE06 is made self-consistent with spin–orbit coupling, any gap is still under 0.05 eV."]}, "run_times": {"this_property": ["HSE06 single point with band energies (11 atoms, 105 k-points, bands at 15 k-points): 68 s on 16 vCPUs (AMD EPYC).", "HSE06+SOC single point with band energies (11 atoms, 105 k-points, bands at 4 k-points): 9.7 min on 32 vCPUs (AMD EPYC).", "Together these used 5.5 vCPU-hours."]}}